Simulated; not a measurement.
{"formula": "Y2GeMoO8", "space_group": "I-4", "property": "spin–orbit splittings at the band edges", "method": {"name": "r²SCAN with spin–orbit coupling", "program": "dft", "known_error": "In our tests on 11 semiconductors with no atom heavier than tellurium, r²SCAN's split-off energies were typically 5% under the measured ones (in Carrier and Wei, arXiv:cond-mat/0403409), while its gaps are usually too narrow, and its spin splittings have had only one test against measurement (Sakano et al., arXiv:1205.3005)."}, "notes": ["The bands, and so the gap, were made self-consistent with spin–orbit coupling, with no atom moved.", "Coordinates of k are in the reciprocal axes of the conventional cell.", "The remaining notes are on the crystal's structure and ground state.", "The gap in r²SCAN is typically 20 to 30% too narrow, by our tests."], "structure": {"cell": {"a": 5.093, "c": 11.037}, "sites": [["Y", "2a", 0, 0, 0], ["Y", "2c", 0, 0.5, 0.25], ["Ge", "2b", 0, 0, 0.5], ["Mo", "2d", 0, 0.5, 0.75], ["O", "8g", 0.1559, 0.2418, 0.8318], ["O", "8g", 0.1671, 0.7575, 0.4134]], "relaxed_in": "r²SCAN", "starting_structure": "a guess, made by putting other elements into another crystal's structure, and relaxing or resizing it with learned potentials"}, "values": {"r²SCAN_gap_without_the_coupling_eV": 2.8, "r²SCAN_gap_with_the_coupling_eV": 2.8, "valence_top_at": "near k = (0.08, 0.54, 0.04)", "conduction_bottom_at": "zone-boundary point k = (0.5, 0.5, 0)", "valence_spin_splitting_meV": 10, "conduction_spin_splitting_meV": 0, "conduction_spin_splitting_coefficient_α_eV_Å": "under 0.05"}, "ground_state": {"method": "r²SCAN", "program": "dft", "energy_above_hull_meV_per_atom": 0, "magnetic_order": "none"}, "notes_on_the_results": {"notes": ["Without the coupling, neither edge is a threefold level that lies clear of the other bands, so no split-off energy is given.", "Spins at the valence edge: the band's two branches lie 10 meV apart. The edge is a valley away from the k-points at which time reversal makes them meet, so it has no linear coefficient.", "Spins at the conduction edge: the band's two branches lie within 1 meV of each other. Near the zone-boundary point k = (0.5, 0.5, 0) they have no splitting that is linear in k, or one with a coefficient under 0.05 eV Å. The fit gives about 0.022, which is too small to be resolved here."]}, "run_times": {"this_property": ["r²SCAN+SOC single point with band energies (12 atoms, 75 k-points, with a search for the band edges over many further k-points): 21 s on 16 vCPUs (AMD EPYC)."]}}